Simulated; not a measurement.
{"formula": "LaOS", "space_group": "Cmce", "property": "Seebeck coefficient against doping and temperature", "of": {"carriers": "electrons"}, "method": {"name": "Boltzmann equation at a constant relaxation time, on r²SCAN's bands with spin–orbit coupling", "program": "The DFT code and BoltzTraP2 26.3.1", "known_error": "In our only tests with gaps over 1 eV in r²SCAN, on three oxides and TiCoSb, whose gaps reach 2.2 eV, it fell short of all 14 measured coefficients, typically by a third."}, "notes": ["BoltzTraP2 interpolated the bands from 522 k-points that symmetry leaves distinct, and misses further points near the edges by about 2 meV.", "Each mass is that of one parabolic band with as many electrons and the same conductivity or Seebeck coefficient.", "While one sign of carrier conducts, the coefficient depends on how the relaxation time changes with energy, and not on its length. The second set of values has scattering in proportion to the density of states, which in doped crystals missed measurements by more, nearly always falling short, and sometimes had the wrong sign.", "Doping only moves the Fermi level in the static crystal's bands, which is crude at 10²¹ per cm³. Phonon drag and polarons are left out, and whether the crystal can be so doped or so heated isn't calculated.", "The remaining notes are on the crystal's structure and ground state.", "The gap in r²SCAN is typically 20 to 30% too narrow, by our tests."], "caution": "Some of these results are doubtful; see the notes after them.", "structure": {"cell": {"a": 13.27, "b": 5.95, "c": 5.945}, "sites": [["La", "8d", 0.1612, 0, 0], ["O", "8e", 0.25, 0.2442, 0.25], ["S", "8f", 0, 0.1247, 0.625]], "relaxed_in": "r²SCAN", "starting_structure": "a calculated one from the Materials Project"}, "values": {"net_doping_per_cm3": [1e+18, 1e+19, 1e+20, 1e+21], "seebeck_coefficient_microvolt_per_K": {"300 K": [-694, -496, -302, -128], "600 K": [-768, -569, -371, -175], "900 K": [-795, -596, -398, -198]}, "seebeck_coefficient_with_scattering_by_density_of_states_microvolt_per_K": {"300 K": [-628, -430, -241, -110], "600 K": [-754, -556, -361, -186], "900 K": [-804, -606, -408, -216]}, "seebeck_coefficient_by_axis_microvolt_per_K": {"a": {"300 K": [-648, -450, -254, -69], "600 K": [-706, -508, -309, -110], "900 K": [-734, -536, -337, -136]}, "b": {"300 K": [-696, -498, -304, -130], "600 K": [-770, -571, -373, -177], "900 K": [-796, -598, -399, -199]}, "c": {"300 K": [-695, -497, -302, -128], "600 K": [-768, -570, -372, -176], "900 K": [-796, -597, -398, -198]}}, "conductivity_over_relaxation_time_1e18_per_ohm_m_s": {"300 K": [0.038, 0.38, 3.8, 36], "600 K": [0.035, 0.35, 3.5, 33], "900 K": [0.032, 0.32, 3.2, 31]}, "conductivity_over_relaxation_time_by_axis_1e18_per_ohm_m_s": {"a": {"300 K": [0.0035, 0.035, 0.34, 2.2], "600 K": [0.002, 0.02, 0.2, 1.5], "900 K": [0.0014, 0.014, 0.14, 1.1]}, "b": {"300 K": [0.054, 0.54, 5.4, 51], "600 K": [0.05, 0.5, 5.0, 48], "900 K": [0.047, 0.47, 4.7, 46]}, "c": {"300 K": [0.057, 0.57, 5.7, 53], "600 K": [0.052, 0.52, 5.2, 50], "900 K": [0.049, 0.49, 4.9, 47]}}, "undoped_seebeck_coefficient_microvolt_per_K": {"900 K": -88}, "undoped_seebeck_coefficient_with_scattering_by_density_of_states_microvolt_per_K": {"900 K": 720}, "undoped_seebeck_coefficient_by_axis_microvolt_per_K": {"a": {"900 K": -728}, "b": {"900 K": -72}, "c": {"900 K": -91}}, "undoped_conductivity_over_relaxation_time_1e18_per_ohm_m_s": {"900 K": 0.00028}, "undoped_conductivity_over_relaxation_time_by_axis_1e18_per_ohm_m_s": {"a": {"900 K": 7.9e-06}, "b": {"900 K": 0.00041}, "c": {"900 K": 0.00042}}, "undoped_carriers_of_each_sign_per_cm3": {"900 K": 4400000000000000.0}, "fermi_level_above_the_conduction_band_bottom_eV": {"300 K": [-0.14, -0.08, -0.02, 0.07], "600 K": [-0.34, -0.22, -0.1, 0.04], "900 K": [-0.55, -0.38, -0.2, 0.01]}, "conductivity_mass_in_electron_masses": {"300 K": [0.73, 0.73, 0.74, 0.79], "600 K": [0.81, 0.81, 0.81, 0.85], "900 K": [0.87, 0.87, 0.87, 0.9]}, "seebeck_mass_in_electron_masses": {"300 K": [4.7, 4.7, 4.8, 4.9], "600 K": [4.2, 4.2, 4.2, 3.9], "900 K": [3.4, 3.4, 3.4, 3.1]}, "highest_power_factor_over_relaxation_time_1e10_W_per_m_K2_s": {"300 K": 59, "600 K": 100, "900 K": 120}, "doping_at_that_power_factor_per_cm3": {"300 K": 7e+20, "600 K": 1e+21, "900 K": 1e+21}, "seebeck_coefficient_at_that_power_factor_microvolt_per_K": {"300 K": -149, "600 K": -179, "900 K": -198}, "gap_of_these_bands_eV": 1.83}, "ground_state": {"method": "r²SCAN", "program": "dft", "energy_above_hull_meV_per_atom": 0, "magnetic_order": "none"}, "notes_on_the_results": {"notes": ["The bands have a gap of 1.83 eV, against a gap of 1.83 eV without spin–orbit coupling. r²SCAN puts empty f bands too low and filled ones too high, so these results would be unreliable if the narrow f bands of La lay near a band edge, which this calculation doesn't tell.", "Within 0.3 eV of their bottom, the conduction bands have minima at a point near k = (0.99, 0.24, 0.27) (4 valleys) and at the zone-boundary point k = (0.5, 0.5, 0) (2 valleys, 0.12 eV higher). Here k is in the reciprocal axes of the conventional cell. Valleys with a barrier of under 15 meV between them count as one.", "The undoped values hang on the gap, and the coefficient above all on the assumption that electrons and holes have the same relaxation time. At 900 K the two sets disagree even in its sign, so the bands alone don't settle it. At 900 K they hold only for a perfect crystal, since a real one's defects can outnumber so few carriers. At 900 K the coefficient can be tens of μV/K off, since the sums count no state over 18 kT from the Fermi level. At 300 and 600 K the gap is too wide for the sums to give them.", "The values without an axis are for grains of all orientations side by side. It can conduct under 5% as well along a as it does at best, so the coefficient there is of little use.", "The highest power factor is sought among the dopings of 10¹⁷ to 10²¹ per cm³ that give the coefficient the carriers' own sign, and leave the Fermi level within 0.5 eV of the gap. At 900 K it is still rising at one of those limits.", "The remaining notes are on the crystal's structure and ground state.", "The crystal's relaxation began in space group Pbcm with 24 atoms in the primitive cell, and ended within 0.03 Å of the higher symmetry of space group Cmce."]}, "run_times": {"this_property": ["r²SCAN+SOC single point with band energies, 4 runs (12 atoms, 36 k-points): from 7 s (bands at 6 k-points) to 79 s (bands at 261 k-points) on 16 vCPUs (AMD EPYC), summing to 2.8 min.", "BoltzTraP2, band interpolation and Boltzmann transport (12 atoms, 6 bands, 522 irreducible k-points): 18 s on 4 vCPUs (AMD EPYC).", "BoltzTraP2, band interpolation and search for valleys (12 atoms, 6 bands, 522 irreducible k-points): 16 s on 4 vCPUs (AMD EPYC).", "Together these used 47 vCPU-minutes."]}}